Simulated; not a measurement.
{"formula": "ScPtSb", "space_group": "F-43m", "property": "Seebeck coefficient against doping and temperature", "of": {"carriers": "holes"}, "method": {"name": "Boltzmann equation at a constant relaxation time, on HSE06's bands with spin–orbit coupling, as our own script fitted them to its levels and r²SCAN's", "program": "The DFT code and BoltzTraP2 26.3.1", "known_error": "In our tests on 16 doped crystals with gaps under 1 eV in r²SCAN, it missed 66 measured coefficients by 20 μV/K in the median, and nine in ten by under 70."}, "notes": ["BoltzTraP2 interpolated the bands from 160 k-points that symmetry leaves distinct, and misses further points near the edges by about 1 meV.", "In an intermetallic compound of a transition metal, HSE06 can make the gap far too wide.", "Each mass is that of one parabolic band with as many holes and the same conductivity or Seebeck coefficient. Those are of the holes alone, and count the undoped crystal's own among them.", "While one sign of carrier conducts, the coefficient depends on how the relaxation time changes with energy, and not on its length. The second set of values has scattering in proportion to the density of states, which in doped crystals missed measurements by more, nearly always falling short, and sometimes had the wrong sign.", "The highest power factor is sought among the dopings of 10¹⁷ to 10²¹ per cm³ that give the coefficient the carriers' own sign, and leave the Fermi level within 0.5 eV of the gap.", "Doping only moves the Fermi level in the static crystal's bands, which is crude at 10²¹ per cm³. Phonon drag and polarons are left out, and whether the crystal can be so doped or so heated isn't calculated.", "The remaining notes are on the crystal's structure and ground state.", "With spin–orbit coupling a gap in r²SCAN is usually too narrow, so it needn't be nearer the real one than the gap without."], "caution": "Some of these results are doubtful; see the notes after them.", "structure": {"cell": {"a": 6.352}, "sites": [["Sc", "4a", 0, 0, 0], ["Pt", "4c", 0.25, 0.25, 0.25], ["Sb", "4b", 0.5, 0.5, 0.5]], "relaxed_in": "r²SCAN", "starting_structure": "a calculated one from the Materials Project"}, "values": {"net_doping_per_cm3": [1e+18, 1e+19, 1e+20, 1e+21], "seebeck_coefficient_microvolt_per_K": {"300 K": [407, 217, 75, null], "600 K": [502, 308, 137, null], "900 K": [325, 360, 185, 69]}, "seebeck_coefficient_with_scattering_by_density_of_states_microvolt_per_K": {"300 K": [354, 168, 41, null], "600 K": [444, 250, 85, null], "900 K": [429, 301, 124, 21]}, "conductivity_over_relaxation_time_1e18_per_ohm_m_s": {"300 K": [0.09, 0.89, 7.9, null], "600 K": [0.083, 0.82, 7.6, null], "900 K": [0.16, 0.77, 7.2, 55]}, "undoped_seebeck_coefficient_microvolt_per_K": {"600 K": 301, "900 K": 178}, "undoped_seebeck_coefficient_with_scattering_by_density_of_states_microvolt_per_K": {"600 K": 648, "900 K": 436}, "undoped_conductivity_over_relaxation_time_1e18_per_ohm_m_s": {"600 K": 0.0055, "900 K": 0.12}, "undoped_carriers_of_each_sign_per_cm3": {"600 K": 4.9e+16, "900 K": 1.1e+18}, "fermi_level_below_the_valence_band_top_eV": {"300 K": [-0.06, 0.01, 0.14, null], "600 K": [-0.17, -0.05, 0.12, null], "900 K": [-0.27, -0.13, 0.08, 0.49]}, "conductivity_mass_in_electron_masses": {"300 K": [0.31, 0.32, 0.36, null], "600 K": [0.34, 0.34, 0.37, null], "900 K": [0.37, 0.37, 0.39, 0.52]}, "seebeck_mass_in_electron_masses": {"300 K": [0.51, 0.51, 0.56, null], "600 K": [0.54, 0.54, 0.58, null], "900 K": [0.57, 0.58, 0.6, 0.79]}, "highest_power_factor_over_relaxation_time_1e10_W_per_m_K2_s": {"300 K": 4.9, "600 K": 14, "900 K": 27}, "doping_at_that_power_factor_per_cm3": {"300 K": 3e+19, "600 K": 1e+20, "900 K": 3e+20}, "seebeck_coefficient_at_that_power_factor_microvolt_per_K": {"300 K": 130, "600 K": 125, "900 K": 122}, "gap_of_these_bands_eV": 0.79}, "ground_state": {"method": "r²SCAN", "program": "dft", "energy_above_hull_meV_per_atom": 0, "magnetic_order": "none"}, "notes_on_the_results": {"notes": ["The bands are r²SCAN's, corrected by a fit to HSE06's own levels at 58 k-points. Near the edges the fit misses a point that is left out of it by about 2 meV, on average.", "The bands have a gap of 0.79 eV, against a gap of 0.60 eV in r²SCAN with spin–orbit coupling.", "Within 0.3 eV of their top, the valence bands have maxima at Γ (one valley, shared by 2 bands).", "The undoped crystal's own electrons and holes change the coefficient by 10 μV/K or more up to 10¹⁸ per cm³ at 900 K, and the second set's often at heavier doping and lower temperature too. Those values hang on the gap, and on giving electrons and holes the same relaxation time.", "The undoped values hang on the gap, and the coefficient above all on the assumption that electrons and holes have the same relaxation time. At 600 K they hold only for a perfect crystal, since a real one's defects can outnumber so few carriers. At 300 K the gap is too wide for the sums to give them.", "A null Seebeck coefficient at one doping is where the Fermi level would lie over 0.5 eV beyond the gap, which wasn't calculated.", "The remaining notes are on the crystal's structure and ground state.", "Without spin–orbit coupling, a narrow gap in r²SCAN of a compound of Sb, Te, Hg or Tl can be too wide as well as too narrow."]}, "run_times": {"this_property": ["r²SCAN+SOC single point with band energies, 7 runs (3 atoms, 7×7×7 k-mesh): from 7 s (bands at 6 k-points) to 20 s (bands at 98 k-points) on 4 vCPUs (Intel Xeon), summing to 73 s.", "Gaussian-process model of a hybrid's correction to the bands, 3 runs: 2 s each on 4 vCPUs (AMD EPYC), summing to 6 s.", "HSE06+SOC single point with band energies, 2 runs (3 atoms, 5×5×5 k-mesh, light settings): 49 s (bands at 28 k-points) and 50 s (bands at 20 k-points) on 16 vCPUs (Intel Xeon).", "BoltzTraP2, band interpolation and Boltzmann transport (3 atoms, 10 bands, 160 irreducible k-points): 28 s on 4 vCPUs (AMD EPYC).", "BoltzTraP2, band interpolation and search for valleys (3 atoms, 10 bands, 160 irreducible k-points): 33 s on 4 vCPUs (AMD EPYC).", "Together these used 36 vCPU-minutes."]}}